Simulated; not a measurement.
{"formula": "CeNi(BO3)2", "space_group": "R-3", "property": "Bader charges", "method": {"name": "r²SCAN+U (U = 1 eV on Ce and 2.4 eV on Ni), with Bader's analysis of the density", "program": "our DFT code", "known_error": "In our tests on over 100 crystals, our DFT code's and VASP's mean charges of an element differed by 0.01 e in the median, and by about 0.3 e at most, in perchlorates, where our DFT code's match a calculation with all the electrons."}, "notes": ["A Bader charge is not an oxidation state: in a salt it's usually smaller, and in an alloy it also counts how the atoms share the space.", "Our own script averages the atoms' charges, and gives any maximum of the density on a bond between two like atoms of a non-metal or metalloid to those atoms.", "The remaining notes are on the crystal's structure and ground state.", "In our tests on oxides of divalent Mn or Ni, the gap in r²SCAN with a U was mostly too narrow, by up to 1.8 eV.", "r²SCAN+U can choose the wrong magnetic order, or give one to a crystal that really has none."], "values": {"mean_charges_e": {"Ce": 2.52, "Ni": 1.42, "B": 2.41, "O": -1.46}, "mean_basin_volumes_Å3": {"Ce": 15.5, "Ni": 8.8, "B": 1.6, "O": 13.1}}, "structure": {"cell": {"a": 4.828, "c": 15.783}, "sites": [["Ce", "3a", 0, 0, 0], ["Ni", "3b", 0, 0, 0.5], ["B", "6c", 0, 0, 0.2421], ["O", "18f", 0.0213, 0.2949, 0.2451]], "relaxed_in": "r²SCAN+U (U = 1 eV on Ce and 2.4 eV on Ni)", "starting_structure": "a calculated one from the Alexandria database"}, "ground_state": {"method": "r²SCAN+U", "program": "our DFT code", "energy_above_hull_meV_per_atom": 28, "magnetic_order": "antiferromagnetic"}, "run_times": {"this_property": ["Our DFT code, r²SCAN+U single point with Bader charges (20 atoms, 216 k-points, spin-polarised): 1.7 min on 16 vCPUs (Intel Xeon)."]}}